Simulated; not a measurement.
{"formula": "NaY2OsO6", "space_group": "P2_1/c", "property": "magnetic ground state among collinear orders", "method": {"name": "r²SCAN", "program": "dft", "known_error": "On insulators without a U in our tests, it told rightly whether a magnet has a net moment or is an antiferromagnet in 124 of 135, missed measured ordered moments by 0.4 μB on average, and gave an order to 9 of 22 that really have none."}, "notes": ["The moments are spins alone, and a site's is that within a sphere whose radius is about 0.4 of its atom's shortest bond. That holds only a third to three quarters of a 4d or 5d ion's spin.", "A label such as O1 counts that element's sites, in the structure's order.", "The values with spin–orbit coupling rest on a further run, with no atom moved and the spins started along c. All the others leave it out.", "With spin–orbit coupling a gap in r²SCAN is usually too narrow, so it needn't be nearer the real one than the gap without.", "The magnetic orders were compared without spin–orbit coupling, which is strong on Os, and can change which is lowest."], "caution": "Some of these results are doubtful; see the notes after them.", "values": {"magnetic_order": "antiferromagnetic", "kind_of_order_is_decided_in_this_method": true, "net_moment_μB_per_formula_unit": 0.0, "site_moments_μB": {"Os": [1.37, -1.37], "O1": [0.13, -0.13], "O2": [0.11, -0.11], "O3": [0.1, -0.1]}, "with_spin_orbit": {"sizes_of_spin_moments_μB": {"Os": 1.33}}, "without_it_on_the_same_k_points": {"sizes_of_spin_moments_μB": {"Os": 1.37}}, "list_of_orders": [{"order": "the ground state's order (spins opposed in none of the Os–Os pairs at 5.39 Å, all at 5.52 Å and none at 5.78 Å)", "energy_meV_per_magnetic_atom": -14.4}, {"order": "spins opposed in all of the Os–Os pairs at 5.39 Å, half at 5.52 Å and all at 5.78 Å", "energy_meV_per_magnetic_atom": -12.6}, {"order": "spins opposed in none of the Os–Os pairs at 5.39 Å, half at 5.52 Å and all at 5.78 Å", "energy_meV_per_magnetic_atom": -11.6}, {"order": "spins opposed in all of the Os–Os pairs at 5.39 Å, none at 5.52 Å and none at 5.78 Å", "energy_meV_per_magnetic_atom": -9.0}, {"order": "parallel spins", "energy_meV_per_magnetic_atom": 0}]}, "structure": {"cell": {"a": 5.386, "b": 5.781, "c": 9.412, "beta": 123.14}, "sites": [["Na", "2a", 0, 0, 0], ["Y", "4e", 0.2159, 0.0712, 0.7414], ["Os", "2d", 0.5, 0, 0.5], ["O", "4e", 0.1468, 0.1736, 0.4448], ["O", "4e", 0.2523, 0.7179, 0.4146], ["O", "4e", 0.4128, 0.0705, 0.2723]], "relaxed_in": "r²SCAN", "starting_structure": "a calculated one from the Open Quantum Materials Database"}, "ground_state": {"method": "r²SCAN", "program": "dft", "energy_above_hull_meV_per_atom": 14}, "notes_on_the_results": {"notes": ["By their coarse meshes of k-points, the list's energies can be several meV off.", "Spins are parallel out to 5.39 Å, and opposed in all of the Os–Os pairs at 5.52 Å and in all at 5.64 Å. The spins form alternating (001) layers, 3.9 Å apart.", "This is the lowest state found from nine collinear starts. The list's distances and energies, per Os, are from rougher runs with fewer k-points, on the structure relaxed from parallel spins. With the full k-points, and relaxed only where that promised a gain, this state lies 14.4 meV per Os below parallel spins. The list leaves out further states, from −8.9 up.", "Without a U, the gap in r²SCAN of a compound with moments on an open d shell can be several times too narrow."]}}